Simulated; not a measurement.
{"formula": "RaO", "space_group": "Fm-3m", "property": "refractive index and optical absorption", "method": {"name": "r²SCAN by independent particles, moved to HSE06's gap, without excitons, local fields, phonons or spin–orbit coupling", "program": "dft", "known_error": "In our tests on 54 crystals with direct gaps over 1.2 eV, it missed the refractive index measured below the gap by 3% on average, while Abbe numbers were about a quarter too high, and absorption near the edge was often only half the measured."}, "notes": ["The onsets share the error of HSE06's gap. In our tests on 150 semiconductors to which it gave 1 to 4 eV, HSE06 missed the measured gap by 0.3 eV on average, and was up to about 1 eV too narrow in ionic ones.", "The remaining notes are on the crystal's structure and ground state.", "Nearly all the compounds of Ra from which the hull is built are copies of like elements' compounds, so a missing competing phase is likelier than usual.", "The gap in r²SCAN is typically 20 to 30% too narrow, by our tests.", "With spin–orbit coupling a gap in r²SCAN is usually too narrow, so it needn't be nearer the real one than the gap without."], "caution": "Some of these results are doubtful; see the notes after them.", "values": {"refractive_index_at_long_wavelengths": 1.95, "electronic_permittivity": 3.79, "refractive_index_at_589_nm": 1.99, "abbe_number": 27, "onset_of_direct_absorption_at_1_per_μm_eV": 3.53, "onset_above_band_gap_eV": 0.41, "onset_of_direct_absorption_at_10_per_μm_eV": 4.68, "direct_absorption_at_589_nm_per_μm": 0, "efficiency_of_an_ideal_solar_cell_0.5_μm_thick_by_direct_absorption_percent": 1.0}, "structure": {"cell": {"a": 5.731}, "sites": [["Ra", "4a", 0, 0, 0], ["O", "4b", 0.5, 0.5, 0.5]], "relaxed_in": "r²SCAN", "starting_structure": "a guess, made by putting other elements into another crystal's structure, with its cell estimated from like compounds, by learned potentials and a fit to DFT's volumes"}, "ground_state": {"method": "r²SCAN", "program": "dft", "energy_above_hull_meV_per_atom": 0, "magnetic_order": "none"}, "notes_on_the_results": {"notes": ["Every transition is moved up by 0.88 eV, which makes the least direct gap 3.12 eV, as in HSE06. That is also its band gap.", "The transition across r²SCAN's least direct gap, at X, is forbidden or nearly so: its Kane energy 2|p|²/m is under 0.01 eV. No transition at that point up to 3.0 eV higher has a mean Kane energy of 1 eV.", "Direct absorption that is under 1 per μm, but can still matter in a thick piece, begins at the least direct gap of 3.12 eV.", "Up to 10 eV, the mean ε₂, smoothed by 0.1 eV, has peaks of 4.2 at 7.5 eV and 5.3 at 9.2 eV.", "Sunlight (AM1.5G) offers 1.3 mA/cm² above the band gap of 3.12 eV, of which a film 500 nm thick on a mirror, with no reflection at its front, absorbs 0.4. With only the radiative loss of a perfect absorber with that gap, a film's efficiency would be 1.0%.", "Spin–orbit coupling, which is left out, narrows the least direct gap by 0.15 eV, and may move the onsets by as much."]}, "run_times": {"this_property": ["HSE06 single point with band energies (2 atoms, 6×6×6 k-mesh, bands at 1 k-point): 10 s on 16 vCPUs (Intel Xeon).", "r²SCAN single point with independent-particle optics, 2 runs (2 atoms, 7×7×7 k-mesh): 5 s (1 k-point for the optics, 10 empty bands) and 10 s (15 empty bands, k·p interpolation between the k-points) on 4 vCPUs (Intel Xeon).", "Together these used 3.7 vCPU-minutes."]}}